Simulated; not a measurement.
{"formula": "Sn2OF2", "space_group": "C2/m", "property": "Seebeck coefficient against doping and temperature", "of": {"carriers": "holes"}, "method": {"name": "Boltzmann equation at a constant relaxation time, on r²SCAN's bands with spin–orbit coupling and without rVV10", "program": "The DFT code and BoltzTraP2 26.3.1"}, "notes": ["BoltzTraP2 interpolated the bands from 397 k-points that symmetry leaves distinct, and misses further points near the edges by about 1 meV.", "Each mass is that of one parabolic band with as many holes and the same conductivity or Seebeck coefficient.", "The values without an axis are for grains of all orientations side by side. In so low a symmetry the axes are the conductivity's principal ones, which are found anew at each doping and temperature.", "While one sign of carrier conducts, the coefficient depends on how the relaxation time changes with energy, and not on its length. The second set of values has scattering in proportion to the density of states, which in doped crystals missed measurements by more, nearly always falling short, and sometimes had the wrong sign.", "The highest power factor is sought among the dopings of 10¹⁷ to 10²¹ per cm³ that give the coefficient the carriers' own sign, and leave the Fermi level within 0.5 eV of the gap.", "Doping only moves the Fermi level in the static crystal's bands, which is crude at 10²¹ per cm³. Phonon drag and polarons are left out, and whether the crystal can be so doped or so heated isn't calculated.", "The remaining notes are on the crystal's structure and ground state.", "The gap in r²SCAN+rVV10 is typically 20 to 30% too narrow, by our tests."], "caution": "Some of these results are doubtful; see the notes after them.", "values": {"net_doping_per_cm3": [1e+18, 1e+19, 1e+20, 1e+21], "seebeck_coefficient_microvolt_per_K": {"300 K": [639, 441, 245, 75], "600 K": [710, 512, 314, 125], "900 K": [751, 552, 354, 162]}, "seebeck_coefficient_with_scattering_by_density_of_states_microvolt_per_K": {"300 K": [603, 405, 211, 64], "600 K": [682, 484, 287, 105], "900 K": [722, 524, 326, 134]}, "seebeck_coefficient_by_axis_microvolt_per_K": {"best conducting": {"300 K": [625, 427, 231, 64], "600 K": [694, 495, 298, 112], "900 K": [735, 537, 339, 149]}, "second": {"300 K": [632, 434, 238, 70], "600 K": [704, 506, 308, 122], "900 K": [747, 549, 351, 161]}, "third": {"300 K": [721, 522, 323, 102], "600 K": [759, 561, 360, 148], "900 K": [783, 585, 386, 183]}}, "conductivity_over_relaxation_time_1e18_per_ohm_m_s": {"300 K": [0.024, 0.24, 2.4, 21], "600 K": [0.021, 0.21, 2.1, 19], "900 K": [0.019, 0.19, 1.9, 17]}, "conductivity_over_relaxation_time_by_axis_1e18_per_ohm_m_s": {"best conducting": {"300 K": [0.04, 0.4, 3.9, 29], "600 K": [0.031, 0.31, 3.1, 25], "900 K": [0.026, 0.26, 2.5, 22]}, "second": {"300 K": [0.023, 0.23, 2.3, 18], "600 K": [0.02, 0.19, 1.9, 17], "900 K": [0.017, 0.17, 1.7, 15]}, "third": {"300 K": [0.0087, 0.088, 0.96, 15], "600 K": [0.013, 0.13, 1.3, 15], "900 K": [0.014, 0.14, 1.4, 15]}}, "fermi_level_below_the_valence_band_top_eV": {"300 K": [-0.13, -0.07, -0.01, 0.1], "600 K": [-0.32, -0.2, -0.07, 0.08], "900 K": [-0.52, -0.34, -0.16, 0.06]}, "conductivity_mass_in_electron_masses": {"300 K": [1.2, 1.2, 1.2, 1.4], "600 K": [1.3, 1.3, 1.3, 1.5], "900 K": [1.5, 1.5, 1.5, 1.6]}, "seebeck_mass_in_electron_masses": {"300 K": [3.1, 3.1, 3.0, 2.6], "600 K": [2.7, 2.7, 2.7, 2.4], "900 K": [2.4, 2.4, 2.4, 2.3]}, "highest_power_factor_over_relaxation_time_1e10_W_per_m_K2_s": {"300 K": 17, "600 K": 32, "900 K": 45}, "doping_at_that_power_factor_per_cm3": {"300 K": 3e+20, "600 K": 5e+20, "900 K": 9e+20}, "seebeck_coefficient_at_that_power_factor_microvolt_per_K": {"300 K": 157, "600 K": 173, "900 K": 174}, "gap_of_these_bands_eV": 2.64}, "structure": {"cell": {"a": 9.216, "b": 7.872, "c": 5.013, "beta": 97.35}, "sites": [["Sn", "4g", 0, 0.2083, 0], ["Sn", "4i", 0.288, 0, 0.4861], ["O", "4i", 0.1071, 0, 0.1987], ["F", "8j", 0.1768, 0.1816, 0.7046]], "relaxed_in": "r²SCAN+rVV10", "starting_structure": "a measured one from the Crystallography Open Database"}, "ground_state": {"method": "r²SCAN+rVV10", "program": "dft", "energy_above_hull_meV_per_atom": 12, "magnetic_order": "none"}, "notes_on_the_results": {"notes": ["The bands have a gap of 2.64 eV, against a gap of 2.66 eV without spin–orbit coupling.", "Within 0.3 eV of their top, the valence bands have maxima at the zone-boundary point k = (0.5, 0.5, 0) (one valley), at a point near k = (0.17, 0, −0.18) (2 valleys, 0.05 eV lower) and at a point near k = (0.33, 0.3, −0.07) (4 valleys, 0.30 eV lower). Here k is in the reciprocal axes of the conventional cell. Valleys with a barrier of under 15 meV between them count as one.", "The remaining notes are on the crystal's structure and ground state.", "Learned potentials relaxed some other structures of this formula and put them higher, and DFT didn't calculate them, so one may still be lower."], "on_the_method": {"known_error": "In our only tests with gaps over 1 eV in r²SCAN, on three oxides and TiCoSb, whose gaps reach 2.2 eV, it fell short of all 14 measured coefficients, typically by a third."}}, "run_times": {"this_property": ["r²SCAN single point, 2 runs (10 atoms): 6 s (54 k-points) and 13 s (224 k-points) on 4 vCPUs (AMD EPYC).", "r²SCAN single point with band energies, 3 runs (10 atoms, 54 k-points): from 7 s (bands at 9 k-points) to 16 s (bands at 113 k-points) on 4 vCPUs (AMD EPYC), summing to 31 s.", "r²SCAN+SOC single point with band energies, 3 runs (10 atoms, 54 k-points): from 17 s (bands at 66 k-points) to 68 s (bands at 235 k-points) on 16 vCPUs (AMD EPYC), summing to 1.8 min.", "BoltzTraP2, band interpolation and Boltzmann transport (10 atoms, 6 bands, 397 irreducible k-points): 7 s on 4 vCPUs (AMD EPYC).", "BoltzTraP2, band interpolation and search for valleys (10 atoms, 6 bands, 397 irreducible k-points): 5 s on 4 vCPUs (AMD EPYC).", "Together these used 32 vCPU-minutes."]}}